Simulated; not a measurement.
{"property": "binding energies and charge levels of a defect pair", "host": "Hf₀.₅Zr₀.₅O₂ in hafnia's polar orthorhombic form, with Hf and Zr in alternate (001) planes", "formula": "HfZrO4", "space_group": "Pc", "defect": "La on a site of Hf next to Ta on a site of Hf", "symbol": "La_Hf–Ta_Hf", "method": "The defects' values and the gaps are calculated by DFT, and not measured. The main ones are the hybrid HSE06's, with PBE0's and r²SCAN's beside them where those were obtained. The program is the DFT code, a plane-wave PAW code, at 420 eV, with one mean-value k-point in each supercell. In every functional the cell is held at r²SCAN's lattice, and the host's sites and the distances between them are r²SCAN's. At each charge r²SCAN relaxed many starts in the small cell (sites, bonds made or broken, spins and random moves), and the best of those in the main cell. HSE06 then relaxed the best few at the charges that might be stable, with further starts where a carrier might settle on one atom. PBE0, whose gap is wider, relaxed HSE06's lowest states again. Charged cells have Kumagai and Oba's correction (Phys. Rev. B 89, 195205), by our own code, with the static permittivity. Band edges are the perfect crystal's in the same functional, a hybrid's from a coarse mesh plus r²SCAN's change to a fine one, and they aren't shifted to the measured gap. As a check of the size, r²SCAN's lowest structures were relaxed again in the large cell. There is no spin–orbit coupling, dispersion term or vibrational energy. Each run's spin is collinear and fixed. Open shells with no net spin were tried only on dangling bonds in a covalent crystal, or where some moments had turned over by themselves. Holes on separate anions were mostly tried only with parallel spins, so their net spin is undecided.", "known_error": "Against 60 measured levels of pairs, most of them in Si and none a deep one in an oxide, this method's HSE06 missed by 0.09 eV on average and by at most 0.42, so close levels or spins may be in the wrong order, and 14 of the 60 came out metastable or at or beyond a band's edge. Against 18 measured binding energies HSE06 missed by 0.21 eV on average and by at most 0.74, nearly always binding too strongly. Other functionals' values weren't checked against measurements. Levels in wide-gap oxides and nitrides are probably less sure, since they move with the share of exact exchange. The large cell moved about 95% of r²SCAN's levels and bindings by 0.09 eV or less, though it tends to move a layered host's further. Searching 61 defects again, with three times the random moves, found a lower state in HSE06 for 5 of them, by 0.2 to 0.5 eV, and at 7 of 183 stable charges.", "definitions": "The two parts are nearest neighbours of their kinds of site, and an interstitial lies beside its partner or on an atom beside it. A binding energy is the separate parts' energy less the pair's, so it's positive where they attract. At a fixed charge the parts share it in the cheapest way that their counted states allow, which may leave a hole (h⁺) or an electron (e⁻) to the crystal. At a given Fermi level each has its own stable charge, and electrons come and go at that level. A neutral defect is the lowest of its neutral state and its charged ones with their carriers given to the crystal, at the band's edge or self-trapped. Each charge has the lowest sites, shape and spin that were found for it, so a level may join states on unlike sites. Levels are thermodynamic. Stable charges, structures and unlabelled values are HSE06's. A level at or just beyond an edge is of a localised state, and may lie inside the real gap, above all where HSE06's is too narrow. Another functional's values are for the same charges, from its own valence band, and may lie outside its own gap. They're left out where no such state was obtained in it, or its lowest isn't counted. A state isn't counted if a carrier has over 30% of its weight spread on the far half of the atoms, so shallow, hydrogen-like levels are missing, and such a donor or acceptor shows as charged across the gap. Nor is one in which the host breaks down at an extreme charge, by joining its anions with more holes than the parts bring or by further atoms leaving their sites, though most that have a milder charge's shape do count, as do most pairs with v_O at +2. Such states weren't searched in full. A state's energy is its cell's less the perfect cell's, with its electrons exchanged at the valence band's top and no reservoir for its atoms. Its nearest atoms are in Å from its middle. An atom's moment is the spin in its share of the cell, which can be a neighbour's dangling bond's. A small v is a vacancy.", "notes_with_values_in_HSE06_unless_they_name_another_method": ["At charges of +5 and above the search is much less sure in this polar host. In HSE06, like defects in polar HfO₂ and Hf₀.₅Zr₀.₅O₂ differed there by up to 2 eV.", "Some of these results are doubtful; see the notes after them."], "band_gap_eV": {"HSE06": 5.58, "PBE0": 6.35, "r2SCAN": 4.47}, "binding_energies": {"at_fixed_charge": [{"reaction": "La_Hf(+1) + Ta_Hf(+1) → La_Hf–Ta_Hf(+2)", "binding_eV": {"HSE06": -0.04, "PBE0": -0.04, "r2SCAN": -0.03, "r2SCAN_in_the_large_cell": -0.01}}, {"reaction": "La_Hf(0) + Ta_Hf(+1) → La_Hf–Ta_Hf(+1)", "binding_eV": {"HSE06": 0.14, "PBE0": 0.14, "r2SCAN": 0.12, "r2SCAN_in_the_large_cell": 0.12}}, {"reaction": "La_Hf(-1) + Ta_Hf(+1) → La_Hf–Ta_Hf(0)", "binding_eV": {"HSE06": 0.27, "PBE0": 0.27, "r2SCAN": 0.26, "r2SCAN_in_the_large_cell": 0.28}}, {"reaction": "La_Hf(-1) + Ta_Hf(0) → La_Hf–Ta_Hf(-1)", "binding_eV": {"HSE06": 0.09, "PBE0": 0.09, "r2SCAN": 0.1, "r2SCAN_in_the_large_cell": 0.1}}, {"reaction": "La_Hf(-1) + Ta_Hf(-1) → La_Hf–Ta_Hf(-2)", "binding_eV": {"HSE06": 0.0, "PBE0": 0.01, "r2SCAN": 0.05, "r2SCAN_in_the_large_cell": 0.05}}, {"reaction": "La_Hf(-1) + Ta_Hf(-2) → La_Hf–Ta_Hf(-3)", "binding_eV": {"HSE06": 0.05, "PBE0": 0.05, "r2SCAN": 0.05, "r2SCAN_in_the_large_cell": 0.02}}, {"reaction": "La_Hf(-1) + Ta_Hf(-3) → La_Hf–Ta_Hf(-4)", "binding_eV": {"HSE06": -0.17, "PBE0": -0.17, "r2SCAN": -0.12, "r2SCAN_in_the_large_cell": -0.14}}, {"reaction": "La_Hf(-1) + Ta_Hf(-4) → La_Hf–Ta_Hf(-5)", "binding_eV": {"HSE06": -0.05, "PBE0": -0.05, "r2SCAN": 0.02, "r2SCAN_in_the_large_cell": 0.0}}], "by_fermi_level_in_HSE06": [{"fermi_level": "the host's own trapped hole's", "reaction": "La_Hf(+2) + Ta_Hf(+1) + e⁻ → La_Hf–Ta_Hf(+2)", "binding_eV": {"HSE06": -0.09}}, {"fermi_level": "mid-gap", "reaction": "La_Hf(-1) + Ta_Hf(+1) → La_Hf–Ta_Hf(0)", "binding_eV": {"HSE06": 0.27}}, {"fermi_level": "the conduction band's bottom", "reaction": "La_Hf(-1) + Ta_Hf(-4) → La_Hf–Ta_Hf(-5)", "binding_eV": {"HSE06": -0.05}}], "between_neutral_defects_in_HSE06": {"binding_eV": {"HSE06": 4.18}, "with_their_carriers_in_the_crystal": []}}, "stable_charges_in_HSE06": [2, 1, 0, -1, -2, -3, -4, -5], "charge_transition_levels": [{"transition": "(+2/+1)", "above_valence_band_eV": {"HSE06": 0.42, "PBE0": 0.8, "r2SCAN": -0.14, "r2SCAN_in_the_large_cell": -0.13}, "below_conduction_band_in_HSE06_eV": 5.16}, {"transition": "(+1/0)", "above_valence_band_eV": {"HSE06": 0.6, "PBE0": 0.98, "r2SCAN": 0.01, "r2SCAN_in_the_large_cell": 0.01}, "below_conduction_band_in_HSE06_eV": 4.98}, {"transition": "(0/-1)", "above_valence_band_eV": {"HSE06": 4.82, "PBE0": 5.22, "r2SCAN": 4.1, "r2SCAN_in_the_large_cell": 4.12}, "below_conduction_band_in_HSE06_eV": 0.76}, {"transition": "(-1/-2)", "above_valence_band_eV": {"HSE06": 5.16, "PBE0": 5.56, "r2SCAN": 4.27, "r2SCAN_in_the_large_cell": 4.26}, "below_conduction_band_in_HSE06_eV": 0.42}, {"transition": "(-2/-3)", "above_valence_band_eV": {"HSE06": 5.18, "PBE0": 5.58, "r2SCAN": 4.43, "r2SCAN_in_the_large_cell": 4.43}, "below_conduction_band_in_HSE06_eV": 0.4}, {"transition": "(-3/-4)", "above_valence_band_eV": {"HSE06": 5.28, "PBE0": 5.67, "r2SCAN": 4.43, "r2SCAN_in_the_large_cell": 4.42}, "below_conduction_band_in_HSE06_eV": 0.31}, {"transition": "(-4/-5)", "above_valence_band_eV": {"HSE06": 5.32, "PBE0": 5.71, "r2SCAN": 4.5, "r2SCAN_in_the_large_cell": 4.53}, "below_conduction_band_in_HSE06_eV": 0.27}], "parts_alone": {"La_Hf": {"stable_charges_in_HSE06": [2, 1, 0, -1], "charge_transition_levels": [{"transition": "(+2/+1)", "above_valence_band_eV": {"HSE06": 0.4, "PBE0": 0.77, "r2SCAN": -0.23, "r2SCAN_in_the_large_cell": -0.2}, "below_conduction_band_in_HSE06_eV": 5.19}, {"transition": "(+1/0)", "above_valence_band_eV": {"HSE06": 0.6, "PBE0": 0.98, "r2SCAN": 0.01, "r2SCAN_in_the_large_cell": 0.01}, "below_conduction_band_in_HSE06_eV": 4.99}, {"transition": "(0/-1)", "above_valence_band_eV": {"HSE06": 0.73, "PBE0": 1.11, "r2SCAN": 0.15, "r2SCAN_in_the_large_cell": 0.17}, "below_conduction_band_in_HSE06_eV": 4.85}]}, "Ta_Hf": {"stable_charges_in_HSE06": [1, 0, -1, -3, -4], "charge_transition_levels": [{"transition": "(+1/0)", "above_valence_band_eV": {"HSE06": 4.64, "PBE0": 5.03, "r2SCAN": 3.94, "r2SCAN_in_the_large_cell": 3.94}, "below_conduction_band_in_HSE06_eV": 0.94}, {"transition": "(0/-1)", "above_valence_band_eV": {"HSE06": 5.07, "PBE0": 5.48, "r2SCAN": 4.22, "r2SCAN_in_the_large_cell": 4.22}, "below_conduction_band_in_HSE06_eV": 0.51}, {"transition": "(-1/-3)", "above_valence_band_eV": {"HSE06": 5.14, "PBE0": 5.54, "r2SCAN": 4.35, "r2SCAN_in_the_large_cell": 4.33}, "below_conduction_band_in_HSE06_eV": 0.44}, {"transition": "(-3/-4)", "above_valence_band_eV": {"HSE06": 5.43, "PBE0": 5.83, "r2SCAN": 4.63, "r2SCAN_in_the_large_cell": 4.66}, "below_conduction_band_in_HSE06_eV": 0.15}], "levels_of_metastable_charges_between": [{"transition": "(-1/-2)", "above_valence_band_eV": {"HSE06": 5.23, "PBE0": 5.63, "r2SCAN": 4.44, "r2SCAN_in_the_large_cell": 4.39}, "below_conduction_band_in_HSE06_eV": 0.35}, {"transition": "(-2/-3)", "above_valence_band_eV": {"HSE06": 5.06, "PBE0": 5.45, "r2SCAN": 4.26, "r2SCAN_in_the_large_cell": 4.26}, "below_conduction_band_in_HSE06_eV": 0.53}]}}, "states": [{"method": "HSE06", "charge": 2, "stable_for_fermi_levels_eV": [0.0, 0.42], "net_spin_μB": 2, "structure": "One La lies on a 7-fold site of Hf, with 8 O at 2.29 to 3.04 Å. One Ta lies on a 7-fold site of Hf, with 7 O at 1.94 to 2.19 Å. Those two atoms are 3.63 Å apart. Its largest moments, in μB, are 0.57 on O, 0.53 on O, 0.39 on O and 0.38 on O.", "energy_eV": {"HSE06": 15258.163}, "of_which_Kumagai_Oba_correction_eV": 0.08, "nearest_atoms": ["La -1.35 1.22 0.01", "Ta 1.35 -1.22 -0.01", "O 0.51 -2.85 -0.62", "O 0.08 -0.31 1.27", "O 2.40 0.08 -1.23", "O 3.05 -2.20 -0.66", "O -0.06 -0.37 -1.29", "O 1.84 -2.24 1.74", "O 2.59 0.07 1.25", "O -2.75 0.01 1.36", "O -2.20 3.23 -0.75", "O -0.69 2.16 2.06", "O -2.96 0.03 -1.33", "O 0.78 2.20 -0.79", "O 3.01 2.74 -0.74", "O -2.86 5.16 -1.23"], "next_state_found": {"method": "HSE06", "higher_by_eV": {"HSE06": 0.12}, "net_spin_μB": 2, "structure": "One La lies on a 7-fold site of Hf, with 8 O at 2.29 to 2.89 Å. One Ta lies on a 7-fold site of Hf, with 7 O at 1.87 to 2.19 Å. Those two atoms are 3.81 Å apart. Its largest moments, in μB, are 0.52 on O, 0.50 on O, 0.46 on O and 0.41 on O."}}, {"method": "HSE06", "charge": 1, "stable_for_fermi_levels_eV": [0.42, 0.6], "net_spin_μB": 1, "structure": "One La lies on a 7-fold site of Hf, with 8 O at 2.29 to 2.96 Å. One Ta lies on a 7-fold site of Hf, with 7 O at 1.87 to 2.26 Å. Those two atoms are 3.82 Å apart. Its largest moments, in μB, are 0.52 on O and 0.40 on O.", "energy_eV": {"HSE06": 15258.581}, "of_which_Kumagai_Oba_correction_eV": -0.016, "nearest_atoms": ["La -1.40 -1.30 0.03", "Ta 1.40 1.30 -0.03", "O 0.60 -0.21 -0.79", "O 2.35 2.59 -1.25", "O 1.86 0.29 1.68", "O 0.04 2.23 1.19", "O 3.12 0.34 -0.67", "O 2.61 2.63 1.23", "O -0.20 2.28 -1.30", "O -2.79 -2.54 1.36", "O -2.21 0.71 -0.79", "O -0.69 -0.37 2.08", "O -0.13 -2.83 -1.33", "O -2.98 -2.52 -1.34", "O 0.00 -2.80 1.33", "O -3.32 0.18 1.71", "O -2.85 2.63 -1.24"], "next_state_found": {"method": "HSE06", "higher_by_eV": {"HSE06": 0.09}, "net_spin_μB": 1, "structure": "One La lies on a 7-fold site of Hf, with 8 O at 2.25 to 3.05 Å. One Ta lies on a 7-fold site of Hf, with 7 O at 1.94 to 2.18 Å. Those two atoms are 3.73 Å apart. Its largest moments, in μB, are 0.58 on O and 0.37 on O."}}, {"method": "HSE06", "charge": 0, "stable_for_fermi_levels_eV": [0.6, 4.82], "net_spin_μB": 0, "structure": "One La lies on a 7-fold site of Hf, with 8 O at 2.22 to 2.96 Å. One Ta lies on a 7-fold site of Hf, with 7 O at 1.87 to 2.25 Å. Those two atoms are 3.83 Å apart.", "energy_eV": {"HSE06": 15259.184}, "of_which_Kumagai_Oba_correction_eV": 0, "nearest_atoms": ["La -1.39 -1.32 0.03", "Ta 1.39 1.32 -0.03", "O 0.62 -0.20 -0.80", "O 2.34 2.61 -1.26", "O 1.86 0.31 1.67", "O 0.04 2.24 1.19", "O 3.12 0.36 -0.67", "O 2.61 2.64 1.22", "O -2.27 0.50 -0.89", "O -0.22 2.28 -1.28", "O -2.79 -2.55 1.37", "O -0.68 -0.37 2.09", "O -0.12 -2.84 -1.34", "O -3.00 -2.53 -1.34", "O 0.04 -2.82 1.35", "O -3.31 0.20 1.69"], "next_state_found": {"method": "HSE06", "higher_by_eV": {"HSE06": 0.04}, "net_spin_μB": 0, "structure": "One La lies on a 7-fold site of Hf, with 8 O at 2.23 to 2.98 Å. One Ta lies on a 7-fold site of Hf, with 7 O at 1.95 to 2.20 Å. Those two atoms are 3.64 Å apart."}}, {"method": "HSE06", "charge": -1, "stable_for_fermi_levels_eV": [4.82, 5.16], "net_spin_μB": 1, "structure": "One La lies on a 7-fold site of Hf, with 8 O at 2.22 to 2.96 Å. One Ta lies on a 7-fold site of Hf, with 7 O at 1.97 to 2.32 Å. Those two atoms are 3.80 Å apart. Its largest moments, in μB, are 0.66 on Ta.", "energy_eV": {"HSE06": 15264.007}, "of_which_Kumagai_Oba_correction_eV": 0.142, "nearest_atoms": ["La -1.38 -1.30 0.02", "Ta 1.38 1.30 -0.02", "O 0.56 -0.24 -0.92", "O 1.84 0.31 1.69", "O 2.37 2.62 -1.29", "O 3.10 0.31 -0.75", "O -0.06 2.24 1.24", "O -2.31 0.49 -0.92", "O 2.57 2.69 1.25", "O -2.80 -2.54 1.35", "O -0.26 2.30 -1.30", "O -0.71 -0.38 2.11", "O -0.15 -2.86 -1.35", "O 0.02 -2.82 1.34", "O -3.01 -2.53 -1.36", "O -3.33 0.21 1.67"], "next_state_found": {"method": "HSE06", "higher_by_eV": {"HSE06": 0.04}, "net_spin_μB": 1, "structure": "One La lies on a 7-fold site of Hf, with 8 O at 2.24 to 3.04 Å. One Ta lies on a 7-fold site of Hf, with 7 O at 2.05 to 2.21 Å. Those two atoms are 3.61 Å apart. Its largest moments, in μB, are 0.66 on Ta."}}, {"method": "HSE06", "charge": -2, "stable_for_fermi_levels_eV": [5.16, 5.18], "net_spin_μB": 0, "structure": "One Ta lies on a 7-fold site of Hf, with 7 O at 1.98 to 2.54 Å. One La lies on a 7-fold site of Hf, with 8 O at 2.30 to 3.03 Å. Those two atoms are 3.42 Å apart. Of the host's other atoms, these have drawn together: Zr–O from 3.23 to 2.32 Å.", "energy_eV": {"HSE06": 15269.166}, "of_which_Kumagai_Oba_correction_eV": 0.382, "nearest_atoms": ["Ta -1.16 1.25 0.02", "La 1.16 -1.25 -0.02", "O -0.87 0.21 1.68", "O -0.13 0.11 -1.34", "O -2.32 -0.36 -0.63", "O -0.32 2.62 -1.32", "O -2.74 2.21 1.15", "O -0.26 2.80 1.24", "O 1.86 -0.40 2.04", "O -0.25 -2.55 1.30", "O 3.12 -0.32 -0.91", "O 2.41 -2.87 -1.41", "O 2.56 -2.84 1.26", "O -0.45 -2.58 -1.38", "O -2.99 2.31 -1.39"], "next_state_found": {"method": "HSE06", "higher_by_eV": {"HSE06": 0.09}, "net_spin_μB": 2, "structure": "One Ta lies on a 7-fold site of Hf, with 7 O at 2.10 to 2.31 Å. One La lies on a 7-fold site of Hf, with 8 O at 2.26 to 2.91 Å. Those two atoms are 3.55 Å apart. Of the host's other atoms, these have drawn together: Zr–O from 3.23 to 2.41 Å. Its largest moments, in μB, are 1.13 on Ta and 0.10 on O."}}, {"method": "HSE06", "charge": -3, "stable_for_fermi_levels_eV": [5.18, 5.28], "net_spin_μB": 1, "structure": "One Ta lies on a 7-fold site of Hf, with 7 O at 2.09 to 2.63 Å. One La lies on a 7-fold site of Hf, with 8 O at 2.28 to 3.16 Å. Those two atoms are 3.30 Å apart. Of the host's other atoms, these have drawn together: Zr–O from 3.23 to 2.26 Å. Its largest moments, in μB, are 0.75 on Ta.", "energy_eV": {"HSE06": 15274.351}, "of_which_Kumagai_Oba_correction_eV": 0.782, "nearest_atoms": ["Ta -1.12 1.21 0.03", "La 1.12 -1.21 -0.03", "O -0.93 0.26 1.87", "O -0.11 0.09 -1.45", "O -2.32 -0.41 -0.64", "O -0.28 2.62 -1.37", "O -0.25 2.81 1.22", "O -2.79 2.19 1.15", "O -0.27 -2.55 1.29", "O 1.84 -0.43 2.06", "O 3.12 -0.34 -0.93", "O -0.46 -2.59 -1.41", "O 2.55 -2.85 1.24", "O 2.40 -2.88 -1.43", "O -3.02 2.31 -1.43"], "next_state_found": {"method": "HSE06", "higher_by_eV": {"HSE06": 0.15}, "net_spin_μB": 1, "structure": "One La lies on a 7-fold site of Hf, with 8 O at 2.23 to 3.04 Å. One Ta lies 0.54 Å from a 7-fold site of Hf, with 6 O at 2.03 to 2.44 Å. Those two atoms are 3.44 Å apart. Of the host's other atoms, these have drawn together: Zr–O from 3.23 to 2.46 Å. Its largest moments, in μB, are 0.61 on Ta."}}, {"method": "HSE06", "charge": -4, "stable_for_fermi_levels_eV": [5.28, 5.32], "net_spin_μB": 0, "structure": "One La lies on a 7-fold site of Hf, with 8 O at 2.24 to 3.03 Å. One Ta lies 0.65 Å from a 7-fold site of Hf, with 6 O at 2.00 to 2.79 Å. Those two atoms are 3.56 Å apart. Of the host's other atoms, these have drawn together: O–Hf from 3.45 to 2.58 Å and O–Hf from 3.45 to 2.87 Å.", "energy_eV": {"HSE06": 15279.628}, "of_which_Kumagai_Oba_correction_eV": 1.239, "nearest_atoms": ["La -1.43 1.05 -0.16", "Ta 1.43 -1.05 0.16", "O 0.34 -0.13 -1.24", "O 2.88 -0.53 -1.14", "O 2.40 -2.80 0.96", "O 1.46 -0.85 2.30", "O -2.46 -0.68 -1.12", "O -0.24 -2.35 0.96", "O -2.97 2.31 1.09", "O -0.27 2.63 -1.57", "O -1.00 0.30 2.10", "O -0.17 2.69 1.11", "O -3.12 2.28 -1.56", "O 2.35 -3.00 -1.62"], "next_state_found": {"method": "HSE06", "higher_by_eV": {"HSE06": 0.16}, "net_spin_μB": 2, "structure": "One La lies on a 7-fold site of Hf, with 8 O at 2.25 to 3.02 Å. One Ta lies 0.64 Å from a 7-fold site of Hf, with 6 O at 2.03 to 2.73 Å. Those two atoms are 3.43 Å apart. Of the host's other atoms, these have drawn together: O–Hf from 3.45 to 2.71 Å and O–Hf from 3.45 to 2.76 Å. Its largest moments, in μB, are 1.11 on Ta, 0.21 on Zr and 0.12 on O."}}, {"method": "HSE06", "charge": -5, "stable_for_fermi_levels_eV": [5.32, 5.58], "net_spin_μB": 1, "structure": "One La lies on a 7-fold site of Hf, with 8 O at 2.24 to 3.02 Å. One Ta lies 0.64 Å from a 7-fold site of Hf, with 6 O at 2.07 to 2.64 Å. Those two atoms are 3.51 Å apart. Of the host's other atoms, these have drawn together: O–Hf from 3.45 to 2.66 Å and O–Hf from 3.45 to 2.77 Å. Its largest moments, in μB, are 0.65 on Ta.", "energy_eV": {"HSE06": 15284.943}, "of_which_Kumagai_Oba_correction_eV": 1.866, "nearest_atoms": ["La -1.41 1.03 -0.13", "Ta 1.41 -1.03 0.13", "O 0.26 -0.14 -1.34", "O 2.77 -0.34 -1.33", "O 1.43 -0.80 2.25", "O 2.30 -2.86 1.01", "O -2.53 -0.63 -1.13", "O -0.34 -2.34 0.98", "O -3.01 2.33 1.07", "O -0.32 2.64 -1.55", "O -0.22 2.73 1.11", "O -1.08 0.36 2.18", "O -3.16 2.31 -1.56", "O 2.25 -2.87 -1.58", "Hf 3.56 0.99 -0.01", "Zr 3.39 -1.45 2.31"]}, {"method": "HSE06", "charge": -6, "stable_for_fermi_levels_eV": null, "net_spin_μB": 0, "structure": "One La lies on a 7-fold site of Hf, with 8 O at 2.29 to 3.07 Å. One Ta lies 0.50 Å from a 7-fold site of Hf, with 6 O at 2.04 to 2.26 Å and 1 Zr at 2.70 Å. Those two atoms are 3.92 Å apart. Of the host's other atoms, these have drawn together: Zr–O from 3.23 to 2.25 Å.", "energy_eV": {"HSE06": 15291.575}, "of_which_Kumagai_Oba_correction_eV": 2.608}], "search": {"charges_tried": [-6, -5, -4, -3, -2, -1, 0, 1, 2, 3], "r2SCAN_relaxations_in_the_small_cell": 452, "r2SCAN_relaxations_in_the_main_cell": 77, "HSE06_relaxations": 45}, "host_crystal": {"lattice": "relaxed in r²SCAN", "primitive_cell_Å": ["0.0000 5.0513 0.0000", "-0.0078 0.0000 5.0786", "5.2656 0.0000 -0.0080"], "atoms_Å": ["Hf 0.1747 1.1744 0.0010", "Zr 5.1052 3.8692 2.5347", "Zr 2.4724 1.1821 2.5387", "Hf 2.8075 3.8769 -0.0031", "O 0.6838 2.1651 1.8207", "O 4.5383 2.8609 4.3656", "O 1.9054 2.1904 4.3696", "O 3.3166 2.8862 1.8166", "O 1.2180 4.8622 3.8199", "O 4.0558 0.1906 1.2611", "O 1.4230 4.8608 1.2651", "O 3.8508 0.1891 3.8159"], "static_permittivity_in_r2SCAN_xx_yy_zz": [20.5, 25.8, 24.5], "supercells": {"small": {"atoms": 96, "nearest_image_Å": 10.5}, "main": {"atoms": 144, "nearest_image_Å": 12.5, "matrix": [[-2, 1, -1], [1, -2, -1], [-1, -2, 1]], "k_point": [0.188, 0.187, -0.25]}, "large": {"atoms": 312, "nearest_image_Å": 16}}}, "notes_on_the_results": {"notes_with_values_in_HSE06_unless_they_name_another_method": ["La_Hf–Ta_Hf(-2) has another spin within 0.1 eV, so its spin is undecided.", "La_Hf–Ta_Hf(-3) has more electrons than such parts usually hold, near the conduction band, so some may be the host's own.", "La_Hf–Ta_Hf(-4) has more electrons than such parts usually hold, near the conduction band, so some may be the host's own.", "La_Hf–Ta_Hf(-5) has more electrons than such parts usually hold, near the conduction band, so some may be the host's own.", "La_Hf–Ta_Hf(-5) fits a point charge poorly, so its correction may be off by 0.2 eV, by a rough estimate.", "La_Hf–Ta_Hf(+2) has a state in which atoms of the host have joined or left their sites to take the further holes, which isn't counted. It would lie under the less positive charges for a Fermi level below 0.81 eV. The state that is given lies 0.61 eV above it.", "La_Hf–Ta_Hf(+3) has a state in which atoms of the host have joined or left their sites to take the further holes, which isn't counted. It would lie under the less positive charges for a Fermi level below 0.64 eV.", "La_Hf(+2) has another spin within 0.1 eV, so its spin is undecided.", "As the cell gives it, La_Hf would also take the charge -3 and -5 within 0.5 eV of the conduction band. That isn't counted, as those electrons may be the host's own, and so may those of any level as near to that band.", "La_Hf(+1) has a state in which atoms of the host have joined or left their sites to take the further holes, which isn't counted. It would lie under the less positive charges for a Fermi level below 0.93 eV. The state that is given lies 0.53 eV above it.", "La_Hf(+2) has a state in which atoms of the host have joined or left their sites to take the further holes, which isn't counted. It would lie under the less positive charges for a Fermi level below 0.77 eV. The state that is given lies 0.60 eV above it.", "Ta_Hf(-3) has more electrons than such parts usually hold, near the conduction band, so some may be the host's own.", "Ta_Hf(-4) has more electrons than such parts usually hold, near the conduction band, so some may be the host's own.", "In HSE06 the host traps a hole by itself, 0.34 eV from the band's edge, so a further one that a defect holds no more than 0.05 eV deeper isn't counted."]}, "run_times": ["search of many r²SCAN relaxations, four at a time, in the small cell, 13 runs (96 atoms): 1,015 to 3,882 s each on 16 vCPUs (AMD EPYC).", "r²SCAN relaxation, in the main cell, 78 runs: 68 to 873 s each on 8 vCPUs (AMD EPYC, Intel Xeon).", "HSE06 band edges, in the primitive cell (12 atoms): 27 s on 32 vCPUs (AMD EPYC).", "r²SCAN band edges, in the primitive cell, 2 runs (12 atoms): 9 to 48 s each on 32 vCPUs (AMD EPYC).", "HSE06 relaxation, in the main cell, 46 runs: 7 to 34 s each on one H100.", "r²SCAN relaxation, in the large cell: 78 s on 32 vCPUs (AMD EPYC).", "r²SCAN relaxation, in the large cell, 9 runs: 7 to 21 s each on one H100.", "PBE0 relaxation, in the main cell, 10 runs: 6 to 16 s each on one H100.", "PBE0 band edges, in the primitive cell (12 atoms): 24 s on 32 vCPUs (AMD EPYC)."]}